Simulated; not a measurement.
{"formula": "CsCu2I3", "space_group": "Cmcm", "property": "the gap and the moments in HISS, a hybrid with two range separations", "method": {"name": "a middle-range hybrid, starting from the crystal as relaxed in r²SCAN+rVV10", "program": "dft", "run_in": "HISS", "in_general": "HISS has exact exchange only at middle range (Lucero et al., 2012). Spin–orbit coupling and zero-point motion are left out. Allowing for those, in our tests it usually beat HSE06 in main-group semiconductors above 1.5 eV (tetrahedral ones mostly within 0.3), copper and silver halides, and wide-gap ionic crystals, though there it stays too narrow. Narrower gaps were too wide, and transition-metal oxides' by up to 3 eV. The DFT code gives the levels and the moments, and our own scripts find the band edges among them.", "caveats": ["Spin–orbit coupling, which is left out, may narrow this gap. In our tests on 207 iodides, pooled over methods from PBE and r²SCAN to hybrids and G₀W₀, it took 0.2 eV off the gap in the median, and up to 0.5.", "The authors of HISS fitted its three parameters partly to the band gaps of a small set of solids, and this crystal may have been among them."]}, "notes": ["The DFT code calculated the crystal as relaxed in r²SCAN+rVV10, with no atom moved, in HISS, which has exact exchange only at middle range, on PBE: at most 36%, where two electrons are 0.8 Å apart, and none where they meet or are far apart."], "values": {"band_gap_by_HISS_in_eV": 3.69, "excess_of_the_least_direct_gap_over_the_band_gap_by_HISS_in_eV": 0}, "structure": {"cell": {"a": 10.077, "b": 13.066, "c": 6.178}, "sites": [["Cs", "4c", 0, 0.1625, 0.25], ["Cu", "8e", 0.3709, 0, 0], ["I", "4c", 0, 0.63, 0.25], ["I", "8g", 0.2219, 0.8846, 0.25]], "relaxed_in": "r²SCAN+rVV10", "starting_structure": "a measured one from the Crystallography Open Database"}, "notes_on_the_results": {"notes": ["Band gap (HISS): 3.69 eV, direct, at Γ. Spin–orbit coupling, which is left out, may narrow this gap. In our tests on 207 iodides, pooled over methods from PBE and r²SCAN to hybrids and G₀W₀, it took 0.2 eV off the gap in the median, and up to 0.5. r²SCAN+rVV10's own gap is 2.35 eV, and direct."]}, "run_times": {"this_calculation": ["HISS single point with band energies (12 atoms, 36 k-points, bands at 2 k-points): 2.2 min on 16 vCPUs (AMD EPYC)."]}}